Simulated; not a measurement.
{"formula": "BaFeMo2O8", "space_group": "C2/m", "property": "band gap and magnetic moments under pressure", "method": {"name": "r²SCAN+U (U = 2.5 eV on Fe and 2.7 eV on Mo), from cells of slightly less and more volume with the shape and atoms relaxed, at 0 K", "program": "dft", "known_error": "In our tests of r²SCAN on nine mostly stiff crystals without moments, the gap's dE/d ln V was on average 1.0 eV from the measured one and its dE/dP 7 meV per GPa, though a soft crystal's error per GPa can be many times that, and those tests say nothing of a magnet's slopes."}, "notes": ["The remaining notes are on the crystal's structure and ground state.", "In our tests on oxides, the gap in r²SCAN with a U missed measured ones by 0.5 eV on average, and was about as often too wide as too narrow.", "r²SCAN+U can choose the wrong magnetic order, or give one to a crystal that really has none.", "With a U, an order of the d orbitals can distort a crystal far more than it really does."], "caution": "Some of these results are doubtful; see the notes after them.", "values": {"gap_slope_with_pressure_meV_per_GPa": -53.6, "gap_slope_with_log_volume_eV": 3.22, "least_direct_gap_slope_with_log_volume_eV": 3.13, "log_moment_slope_with_log_volume": -0.04, "hydrostatic_bulk_modulus_GPa": 60.1}, "structure": {"cell": {"a": 9.983, "b": 5.801, "c": 7.087, "beta": 90.79}, "sites": [["Ba", "2a", 0, 0, 0], ["Fe", "2c", 0, 0, 0.5], ["Mo", "4i", 0.335, 0, 0.2441], ["O", "4i", 0.1667, 0, 0.3184], ["O", "4i", 0.3312, 0, 0.9972], ["O", "8j", 0.0792, 0.2464, 0.6833]], "relaxed_in": "r²SCAN+U (U = 2.5 eV on Fe and 2.7 eV on Mo)", "starting_structure": "a calculated one from the Alexandria database"}, "ground_state": {"method": "r²SCAN+U", "program": "dft", "energy_above_hull_meV_per_atom": 39, "band_gap_eV": 1.94, "magnetic_order": "ferromagnetic", "kind_of_order_is_decided_in_this_method": false}, "notes_on_the_results": {"notes": ["With 2% less and more volume (steps of 0.02 in ln V), and the shape and atoms relaxed, in the same magnetic order, the pressure changes by +1.26 and −1.14 GPa, which is a bulk modulus of 60.1 GPa. Each 1% of volume changes a by 0.24%, b by 0.21% and c by 0.55%, and the angles too.", "The r²SCAN+U gap changes by −65 meV when squeezed and by +64 meV when stretched, so dE/d ln V is 3.22 eV and dE/dP is −53.6 meV per GPa.", "The least direct gap changes by −63 meV when squeezed and by +62 meV when stretched, so its dE/d ln V is 3.13 eV and its dE/dP is −52.1 meV per GPa.", "The integral of the spin density's size, which is 0.34 μB per atom, changes by +0.09% when squeezed and by −0.08% when stretched, so d ln m/d ln V is −0.04. The net moment doesn't change.", "Its elastic constants didn't settle whether the structure is mechanically stable, and these results are for it with its symmetry kept.", "The remaining notes are on the crystal's structure and ground state.", "The crystal's relaxation began in space group P-3m1 with 12 atoms in the primitive cell, and didn't keep that symmetry.", "The magnetic order is undecided, since the lowest states are too close to rank with confidence.", "The gap depends on the order: in r²SCAN+U and on the same k-points, another state, with opposed spins and no net moment, has a gap that is 0.16 eV wider."]}, "run_times": {"this_property": ["r²SCAN+U relaxation in a fixed cell, 7 runs (12 atoms, 192 k-points, spin-polarised): from 9 s (1 step) to 2.2 min (5 steps) on 16 vCPUs (AMD EPYC), summing to 5.2 min.", "r²SCAN+U single point with band energies, 3 runs (12 atoms, 192 k-points, bands at 51 k-points, spin-polarised): 16 to 21 s each on 16 vCPUs, summing to 58 s.", "Together these used 99 vCPU-minutes."]}}